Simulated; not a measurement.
{"series": "Monolayers of α-In₂Se₃'s type, with Se–In–Te–In–X from the bottom", "what_changes": "the element X", "about": "These values are gathered from the members' own records, and the series may have further members that aren't given here. A pair of members is compared in the methods that have both. The methods disagree on it if two put it in opposite orders, each by more than any stated margin, and it's otherwise too close to tell if one is within that margin. Signs are counted likewise. A percentage is null where the mean size is within the margin. Agreement between methods doesn't show that they're right.", "quantities": [{"quantity": "the size of the polarisation, in pC/m", "methods_and_checks": ["Plane-wave PAW DFT in VASP, for free-standing layers with static nuclei, each in its method's own structure. Any values in HSE06 or the RPA are instead single points on the r²SCAN+rVV10 structures. Each layer's type of structure is assumed, and it may never have been made in that form. The cell is hexagonal, with 5 atoms. In the polar form the planes are stacked as AbBcA from the bottom, so that the lower metal is fourfold and the upper one sixfold, and reversal swaps those. The polar shift is the middle anion's height over the metals' mean. A metal counts as sixfold if its second distance to that anion is under 1.38 times its first, unless both metals' are over 1.3 times and they have slid over 0.3 of the lattice constant from the stacking AbCaB. The barrier is the top of the path over the polar form, with that form's lattice held. Polarisations, energies and gaps weren't checked against measurements. r²SCAN+rVV10's polar displacements are 21% off those measured in bulk crystals."], "members": [{"member": "In₂SeTe₂ (Se–In–Te–In–Te from the bottom)", "note": "In r²SCAN+rVV10, PBEsol and LDA another form lies lower. In PBEsol and LDA its path has a deeper well, and so a climb that is greater than the barrier. Its two polarities differ, and r²SCAN+rVV10's barrier back is 27 meV. In r²SCAN+rVV10, r²SCAN, PBEsol and LDA its energies are single points with 18×18 k-points, which is finer than in most cases. In r²SCAN+rVV10, r²SCAN, PBEsol, PBEsol with spin–orbit coupling and LDA a gap is under 0.15 eV, or closed. So small a gap is rough, since the k-mesh and the smearing can move it by a few hundredths of an eV or more. Its own record lists a doubt.", "r²SCAN+rVV10": 7.21, "r²SCAN": 7.03, "PBEsol": 5.76, "LDA": 5.93, "HSE06": 7.5}, {"member": "In₂Se₂Te (Se–In–Te–In–Se from the bottom)", "note": "In r²SCAN+rVV10, r²SCAN, PBEsol and LDA another form lies lower. In r²SCAN+rVV10, r²SCAN, PBEsol and LDA its path has a deeper well, and so a climb that is greater than the barrier. In r²SCAN+rVV10, r²SCAN, PBEsol and LDA its energies are single points with 18×18 k-points, which is finer than in most cases. In PBEsol, PBEsol with spin–orbit coupling and LDA a gap is under 0.15 eV, or closed. So small a gap is rough, since the k-mesh and the smearing can move it by a few hundredths of an eV or more. Its HSE06 values are at 500 eV and 9×9 k-points, which is finer than in most cases. Its own record lists a doubt.", "r²SCAN+rVV10": 10.2, "r²SCAN": 10.11, "PBEsol": 9.08, "LDA": 9.19, "HSE06": 10.49}], "agreement": {"margin": 0.1, "all methods": {"on_each_member's_sign": {"agree": 2, "disagree": 0}, "on_each_pair's_order": {"agree": 1, "disagree": 0}}, "r²SCAN against r²SCAN+rVV10": {"on_each_member's_sign": {"agree": 2, "disagree": 0}, "on_each_pair's_order": {"agree": 1, "disagree": 0}, "mean_difference": -0.135, "mean_absolute_difference_as_percent_of_the_mean_size": 1.6, "mean_absolute_difference_in_changes_between_members_as_percent_of_their_mean_size": 3.0}, "PBEsol against r²SCAN+rVV10": {"on_each_member's_sign": {"agree": 2, "disagree": 0}, "on_each_pair's_order": {"agree": 1, "disagree": 0}, "mean_difference": -1.28, "mean_absolute_difference_as_percent_of_the_mean_size": 14.8, "mean_absolute_difference_in_changes_between_members_as_percent_of_their_mean_size": 11.0}, "LDA against r²SCAN+rVV10": {"on_each_member's_sign": {"agree": 2, "disagree": 0}, "on_each_pair's_order": {"agree": 1, "disagree": 0}, "mean_difference": -1.15, "mean_absolute_difference_as_percent_of_the_mean_size": 13.2, "mean_absolute_difference_in_changes_between_members_as_percent_of_their_mean_size": 9.0}, "HSE06 against r²SCAN+rVV10": {"on_each_member's_sign": {"agree": 2, "disagree": 0}, "on_each_pair's_order": {"agree": 1, "disagree": 0}, "mean_difference": 0.29, "mean_absolute_difference_as_percent_of_the_mean_size": 3.3, "mean_absolute_difference_in_changes_between_members_as_percent_of_their_mean_size": 0.0}}}, {"quantity": "the barrier to uniform reversal with the lattice held, in meV per cell", "methods_and_checks": ["Plane-wave PAW DFT in VASP, for free-standing layers with static nuclei, each in its method's own structure. Any values in HSE06 or the RPA are instead single points on the r²SCAN+rVV10 structures. Each layer's type of structure is assumed, and it may never have been made in that form. The cell is hexagonal, with 5 atoms. In the polar form the planes are stacked as AbBcA from the bottom, so that the lower metal is fourfold and the upper one sixfold, and reversal swaps those. The polar shift is the middle anion's height over the metals' mean. A metal counts as sixfold if its second distance to that anion is under 1.38 times its first, unless both metals' are over 1.3 times and they have slid over 0.3 of the lattice constant from the stacking AbCaB. The barrier is the top of the path over the polar form, with that form's lattice held. Polarisations, energies and gaps weren't checked against measurements. r²SCAN+rVV10's polar displacements are 21% off those measured in bulk crystals."], "members": [{"member": "In₂SeTe₂ (Se–In–Te–In–Te from the bottom)", "note": "In r²SCAN+rVV10, PBEsol and LDA another form lies lower. In PBEsol and LDA its path has a deeper well, and so a climb that is greater than the barrier. Its two polarities differ, and r²SCAN+rVV10's barrier back is 27 meV. In r²SCAN+rVV10, r²SCAN, PBEsol and LDA its energies are single points with 18×18 k-points, which is finer than in most cases. In r²SCAN+rVV10, r²SCAN, PBEsol, PBEsol with spin–orbit coupling and LDA a gap is under 0.15 eV, or closed. So small a gap is rough, since the k-mesh and the smearing can move it by a few hundredths of an eV or more. Its own record lists a doubt.", "r²SCAN+rVV10": 40.82, "r²SCAN": 59.36, "PBEsol": 44.14, "LDA": 42.7, "HSE06": 66.94}, {"member": "In₂Se₂Te (Se–In–Te–In–Se from the bottom)", "note": "In r²SCAN+rVV10, r²SCAN, PBEsol and LDA another form lies lower. In r²SCAN+rVV10, r²SCAN, PBEsol and LDA its path has a deeper well, and so a climb that is greater than the barrier. In r²SCAN+rVV10, r²SCAN, PBEsol and LDA its energies are single points with 18×18 k-points, which is finer than in most cases. In PBEsol, PBEsol with spin–orbit coupling and LDA a gap is under 0.15 eV, or closed. So small a gap is rough, since the k-mesh and the smearing can move it by a few hundredths of an eV or more. Its HSE06 values are at 500 eV and 9×9 k-points, which is finer than in most cases. Its own record lists a doubt.", "r²SCAN+rVV10": 10.71, "r²SCAN": 22.32, "PBEsol": 10.62, "LDA": 10.13, "HSE06": 24.52}], "agreement": {"margin": 0.5, "all methods": {"on_each_member's_sign": {"agree": 2, "disagree": 0}, "on_each_pair's_order": {"agree": 1, "disagree": 0}}, "r²SCAN against r²SCAN+rVV10": {"on_each_member's_sign": {"agree": 2, "disagree": 0}, "on_each_pair's_order": {"agree": 1, "disagree": 0}, "mean_difference": 15.1, "mean_absolute_difference_as_percent_of_the_mean_size": 58.5, "mean_absolute_difference_in_changes_between_members_as_percent_of_their_mean_size": 23.0}, "PBEsol against r²SCAN+rVV10": {"on_each_member's_sign": {"agree": 2, "disagree": 0}, "on_each_pair's_order": {"agree": 1, "disagree": 0}, "mean_difference": 1.61, "mean_absolute_difference_as_percent_of_the_mean_size": 6.6, "mean_absolute_difference_in_changes_between_members_as_percent_of_their_mean_size": 11.3}, "LDA against r²SCAN+rVV10": {"on_each_member's_sign": {"agree": 2, "disagree": 0}, "on_each_pair's_order": {"agree": 1, "disagree": 0}, "mean_difference": 0.65, "mean_absolute_difference_as_percent_of_the_mean_size": 4.8, "mean_absolute_difference_in_changes_between_members_as_percent_of_their_mean_size": 8.2}, "HSE06 against r²SCAN+rVV10": {"on_each_member's_sign": {"agree": 2, "disagree": 0}, "on_each_pair's_order": {"agree": 1, "disagree": 0}, "mean_difference": 20.0, "mean_absolute_difference_as_percent_of_the_mean_size": 77.5, "mean_absolute_difference_in_changes_between_members_as_percent_of_their_mean_size": 40.9}}}, {"quantity": "the energy with sixfold metals and the middle anion centred (AbCaB) over the polar form's, on that form's lattice, in meV per cell", "methods_and_checks": ["Plane-wave PAW DFT in VASP, for free-standing layers with static nuclei, each in its method's own structure. Any values in HSE06 or the RPA are instead single points on the r²SCAN+rVV10 structures. Each layer's type of structure is assumed, and it may never have been made in that form. The cell is hexagonal, with 5 atoms. In the polar form the planes are stacked as AbBcA from the bottom, so that the lower metal is fourfold and the upper one sixfold, and reversal swaps those. The polar shift is the middle anion's height over the metals' mean. A metal counts as sixfold if its second distance to that anion is under 1.38 times its first, unless both metals' are over 1.3 times and they have slid over 0.3 of the lattice constant from the stacking AbCaB. The barrier is the top of the path over the polar form, with that form's lattice held. Polarisations, energies and gaps weren't checked against measurements. r²SCAN+rVV10's polar displacements are 21% off those measured in bulk crystals."], "members": [{"member": "In₂SeTe₂ (Se–In–Te–In–Te from the bottom)", "note": "In r²SCAN+rVV10, PBEsol and LDA another form lies lower. In PBEsol and LDA its path has a deeper well, and so a climb that is greater than the barrier. Its two polarities differ, and r²SCAN+rVV10's barrier back is 27 meV. In r²SCAN+rVV10, r²SCAN, PBEsol and LDA its energies are single points with 18×18 k-points, which is finer than in most cases. In r²SCAN+rVV10, r²SCAN, PBEsol, PBEsol with spin–orbit coupling and LDA a gap is under 0.15 eV, or closed. So small a gap is rough, since the k-mesh and the smearing can move it by a few hundredths of an eV or more. Its own record lists a doubt.", "r²SCAN+rVV10": 90.75, "r²SCAN": 155.96, "PBEsol": 33.86, "HSE06": 209.98}, {"member": "In₂Se₂Te (Se–In–Te–In–Se from the bottom)", "note": "In r²SCAN+rVV10, r²SCAN, PBEsol and LDA another form lies lower. In r²SCAN+rVV10, r²SCAN, PBEsol and LDA its path has a deeper well, and so a climb that is greater than the barrier. In r²SCAN+rVV10, r²SCAN, PBEsol and LDA its energies are single points with 18×18 k-points, which is finer than in most cases. In PBEsol, PBEsol with spin–orbit coupling and LDA a gap is under 0.15 eV, or closed. So small a gap is rough, since the k-mesh and the smearing can move it by a few hundredths of an eV or more. Its HSE06 values are at 500 eV and 9×9 k-points, which is finer than in most cases. Its own record lists a doubt.", "r²SCAN+rVV10": 2.12, "r²SCAN": 61.12, "PBEsol": -44.87, "LDA": -67.9, "HSE06": 99.12}]}, {"quantity": "the polar shift, in Å", "methods_and_checks": ["Plane-wave PAW DFT in VASP, for free-standing layers with static nuclei, each in its method's own structure. Any values in HSE06 or the RPA are instead single points on the r²SCAN+rVV10 structures. Each layer's type of structure is assumed, and it may never have been made in that form. The cell is hexagonal, with 5 atoms. In the polar form the planes are stacked as AbBcA from the bottom, so that the lower metal is fourfold and the upper one sixfold, and reversal swaps those. The polar shift is the middle anion's height over the metals' mean. A metal counts as sixfold if its second distance to that anion is under 1.38 times its first, unless both metals' are over 1.3 times and they have slid over 0.3 of the lattice constant from the stacking AbCaB. The barrier is the top of the path over the polar form, with that form's lattice held. Polarisations, energies and gaps weren't checked against measurements. r²SCAN+rVV10's polar displacements are 21% off those measured in bulk crystals."], "members": [{"member": "In₂SeTe₂ (Se–In–Te–In–Te from the bottom)", "note": "In r²SCAN+rVV10, PBEsol and LDA another form lies lower. In PBEsol and LDA its path has a deeper well, and so a climb that is greater than the barrier. Its two polarities differ, and r²SCAN+rVV10's barrier back is 27 meV. In r²SCAN+rVV10, r²SCAN, PBEsol and LDA its energies are single points with 18×18 k-points, which is finer than in most cases. In r²SCAN+rVV10, r²SCAN, PBEsol, PBEsol with spin–orbit coupling and LDA a gap is under 0.15 eV, or closed. So small a gap is rough, since the k-mesh and the smearing can move it by a few hundredths of an eV or more. Its own record lists a doubt.", "r²SCAN+rVV10": 0.445, "r²SCAN": 0.448, "PBEsol": 0.464, "LDA": 0.459}, {"member": "In₂Se₂Te (Se–In–Te–In–Se from the bottom)", "note": "In r²SCAN+rVV10, r²SCAN, PBEsol and LDA another form lies lower. In r²SCAN+rVV10, r²SCAN, PBEsol and LDA its path has a deeper well, and so a climb that is greater than the barrier. In r²SCAN+rVV10, r²SCAN, PBEsol and LDA its energies are single points with 18×18 k-points, which is finer than in most cases. In PBEsol, PBEsol with spin–orbit coupling and LDA a gap is under 0.15 eV, or closed. So small a gap is rough, since the k-mesh and the smearing can move it by a few hundredths of an eV or more. Its HSE06 values are at 500 eV and 9×9 k-points, which is finer than in most cases. Its own record lists a doubt.", "r²SCAN+rVV10": 0.417, "r²SCAN": 0.42, "PBEsol": 0.43, "LDA": 0.425}], "agreement": {"margin": 0.01, "all methods": {"on_each_member's_sign": {"agree": 2, "disagree": 0}, "on_each_pair's_order": {"agree": 1, "disagree": 0}}, "r²SCAN against r²SCAN+rVV10": {"on_each_member's_sign": {"agree": 2, "disagree": 0}, "on_each_pair's_order": {"agree": 1, "disagree": 0}, "mean_difference": 0.003, "mean_absolute_difference_as_percent_of_the_mean_size": 0.7, "mean_absolute_difference_in_changes_between_members_as_percent_of_their_mean_size": 0.0}, "PBEsol against r²SCAN+rVV10": {"on_each_member's_sign": {"agree": 2, "disagree": 0}, "on_each_pair's_order": {"agree": 1, "disagree": 0}, "mean_difference": 0.016, "mean_absolute_difference_as_percent_of_the_mean_size": 3.7, "mean_absolute_difference_in_changes_between_members_as_percent_of_their_mean_size": 21.4}, "LDA against r²SCAN+rVV10": {"on_each_member's_sign": {"agree": 2, "disagree": 0}, "on_each_pair's_order": {"agree": 1, "disagree": 0}, "mean_difference": 0.011, "mean_absolute_difference_as_percent_of_the_mean_size": 2.6, "mean_absolute_difference_in_changes_between_members_as_percent_of_their_mean_size": 21.4}}}, {"quantity": "the gap, in eV", "methods_and_checks": ["Plane-wave PAW DFT in VASP, for free-standing layers with static nuclei, each in its method's own structure. Any values in HSE06 or the RPA are instead single points on the r²SCAN+rVV10 structures. Each layer's type of structure is assumed, and it may never have been made in that form. The cell is hexagonal, with 5 atoms. In the polar form the planes are stacked as AbBcA from the bottom, so that the lower metal is fourfold and the upper one sixfold, and reversal swaps those. The polar shift is the middle anion's height over the metals' mean. A metal counts as sixfold if its second distance to that anion is under 1.38 times its first, unless both metals' are over 1.3 times and they have slid over 0.3 of the lattice constant from the stacking AbCaB. The barrier is the top of the path over the polar form, with that form's lattice held. Polarisations, energies and gaps weren't checked against measurements. r²SCAN+rVV10's polar displacements are 21% off those measured in bulk crystals."], "members": [{"member": "In₂SeTe₂ (Se–In–Te–In–Te from the bottom)", "note": "In r²SCAN+rVV10, PBEsol and LDA another form lies lower. In PBEsol and LDA its path has a deeper well, and so a climb that is greater than the barrier. Its two polarities differ, and r²SCAN+rVV10's barrier back is 27 meV. In r²SCAN+rVV10, r²SCAN, PBEsol and LDA its energies are single points with 18×18 k-points, which is finer than in most cases. In r²SCAN+rVV10, r²SCAN, PBEsol, PBEsol with spin–orbit coupling and LDA a gap is under 0.15 eV, or closed. So small a gap is rough, since the k-mesh and the smearing can move it by a few hundredths of an eV or more. Its own record lists a doubt.", "r²SCAN+rVV10": 0.09, "r²SCAN": 0.096, "PBEsol": -0.085, "PBEsol with spin–orbit coupling": 0.063, "LDA": -0.077, "HSE06": 0.361}, {"member": "In₂Se₂Te (Se–In–Te–In–Se from the bottom)", "note": "In r²SCAN+rVV10, r²SCAN, PBEsol and LDA another form lies lower. In r²SCAN+rVV10, r²SCAN, PBEsol and LDA its path has a deeper well, and so a climb that is greater than the barrier. In r²SCAN+rVV10, r²SCAN, PBEsol and LDA its energies are single points with 18×18 k-points, which is finer than in most cases. In PBEsol, PBEsol with spin–orbit coupling and LDA a gap is under 0.15 eV, or closed. So small a gap is rough, since the k-mesh and the smearing can move it by a few hundredths of an eV or more. Its HSE06 values are at 500 eV and 9×9 k-points, which is finer than in most cases. Its own record lists a doubt.", "r²SCAN+rVV10": 0.297, "r²SCAN": 0.293, "PBEsol": 0.0, "PBEsol with spin–orbit coupling": 0.065, "LDA": -0.001, "HSE06": 0.597}], "agreement": {"margin": 0.02, "all methods": {"on_each_member's_sign": {"agree": 0, "disagree": 1, "too_close_to_tell": 1}, "on_each_pair's_order": {"agree": 0, "disagree": 0, "too_close_to_tell": 1}}, "r²SCAN against r²SCAN+rVV10": {"on_each_member's_sign": {"agree": 2, "disagree": 0}, "on_each_pair's_order": {"agree": 1, "disagree": 0}, "mean_difference": 0.001, "mean_absolute_difference_as_percent_of_the_mean_size": 2.6, "mean_absolute_difference_in_changes_between_members_as_percent_of_their_mean_size": 4.8}, "PBEsol against r²SCAN+rVV10": {"on_each_member's_sign": {"agree": 0, "disagree": 1, "too_close_to_tell": 1}, "on_each_pair's_order": {"agree": 1, "disagree": 0}, "mean_difference": -0.236, "mean_absolute_difference_as_percent_of_the_mean_size": 122.0, "mean_absolute_difference_in_changes_between_members_as_percent_of_their_mean_size": 58.9}, "PBEsol with spin–orbit coupling against r²SCAN+rVV10": {"on_each_member's_sign": {"agree": 2, "disagree": 0}, "on_each_pair's_order": {"agree": 0, "disagree": 0, "too_close_to_tell": 1}, "mean_difference": -0.13, "mean_absolute_difference_as_percent_of_the_mean_size": 66.9, "mean_absolute_difference_in_changes_between_members_as_percent_of_their_mean_size": 99.0}, "LDA against r²SCAN+rVV10": {"on_each_member's_sign": {"agree": 0, "disagree": 1, "too_close_to_tell": 1}, "on_each_pair's_order": {"agree": 1, "disagree": 0}, "mean_difference": -0.232, "mean_absolute_difference_as_percent_of_the_mean_size": 120.2, "mean_absolute_difference_in_changes_between_members_as_percent_of_their_mean_size": 63.3}, "HSE06 against r²SCAN+rVV10": {"on_each_member's_sign": {"agree": 2, "disagree": 0}, "on_each_pair's_order": {"agree": 1, "disagree": 0}, "mean_difference": 0.285, "mean_absolute_difference_as_percent_of_the_mean_size": 147.5, "mean_absolute_difference_in_changes_between_members_as_percent_of_their_mean_size": 14.0}}}]}